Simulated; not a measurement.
{"formula": "Ba2Nd2Fe4O11", "space_group": "Cmmm", "property": "infrared spectrum", "method": {"name": "r²SCAN+U (U = 2.5 eV on Fe), from the harmonic vibrations at Γ and the Born charges, with those charges from Berry phases, and with the electronic permittivity in HSE06", "program": "our DFT code", "known_error": "In our tests of r²SCAN on 200 measured infrared and Raman lines of 41 crystals, half of the frequencies were within 1.6% and nine in ten within 7%, soft ones worst, but no intensity was compared with a measurement; none of those tests used our PAW files with 4f in the core or was on a magnet."}, "notes": ["In our tests HSE06's electronic permittivity was 5% below the measured one in MnO, and 7 to 25% below PBEsol+U's in four oxides.", "By symmetry, the optical modes are 8Ag + 8B1g + 2B2g + 6B3g, seen in Raman spectra alone; 8B1u + 10B2u + 10B3u, seen in infrared spectra alone; and 2Au, seen in neither.", "Only a few kinds of bond are examined in naming a mode's motion, so it may also stretch others.", "The lines are at their harmonic, transverse frequencies. Stability away from Γ wasn't calculated. Intensities are areas, averaged over directions and for a mole of the formula as it's written. A relative one has the largest as 100, and is null where symmetry forbids the line. Brackets give the direction of the field that is absorbed. Only the main shares of the kinetic energy are given.", "The remaining notes are on the crystal's structure and ground state.", "Nd is calculated as trivalent, with its 4f electrons held in the core, so their moment and levels are left out. Its PAW file is pslibrary's, regenerated with an added f projector that was set by agreement with VASP.", "In our tests on oxides, the gap in r²SCAN with a U missed measured ones by 0.5 eV on average, and was about as often too wide as too narrow.", "r²SCAN+U can choose the wrong magnetic order, or give one to a crystal that really has none."], "caution": "Some of these results are doubtful; see the notes after them.", "values": {"infrared_active_lines": 28, "strongest_line_cm-1": 305, "its_intensity_km_per_mol": 2673, "total_intensity_km_per_mol": 18813, "highest_polar_longitudinal_frequency_cm-1": 736, "lines": [{"frequency_cm-1": 78, "symmetry": "B3u (∥ a)", "relative_intensity": 0, "raman_active": false, "kinetic_energy": "Ba 89%"}, {"frequency_cm-1": 91, "symmetry": "B1u (∥ c)", "relative_intensity": 0, "raman_active": false, "kinetic_energy": "Nd 49%, Ba 48%"}, {"frequency_cm-1": 91, "symmetry": "B1g", "relative_intensity": null, "raman_active": true, "kinetic_energy": "Nd 81%"}, {"frequency_cm-1": 95, "symmetry": "Au", "relative_intensity": null, "raman_active": false, "kinetic_energy": "Ba 100%"}, {"frequency_cm-1": 95, "symmetry": "B3u (∥ a)", "relative_intensity": 0, "raman_active": false, "kinetic_energy": "Ba 51%, Nd 46%"}, {"frequency_cm-1": 96, "symmetry": "B2g", "relative_intensity": null, "raman_active": true, "kinetic_energy": "Nd 100%"}, {"frequency_cm-1": 111, "symmetry": "B2u (∥ b)", "relative_intensity": 17, "raman_active": false, "kinetic_energy": "Ba 66%, O 23%"}, {"frequency_cm-1": 128, "symmetry": "B2u (∥ b)", "relative_intensity": 9, "raman_active": false, "kinetic_energy": "Ba 84%"}, {"frequency_cm-1": 133, "symmetry": "Ag", "relative_intensity": null, "raman_active": true, "kinetic_energy": "Nd 87%"}, {"frequency_cm-1": 142, "symmetry": "B1g", "relative_intensity": null, "raman_active": true, "kinetic_energy": "O 71%, Fe 24%"}, {"frequency_cm-1": 146, "symmetry": "B1u (∥ c)", "relative_intensity": 42, "raman_active": false, "kinetic_energy": "O 37%, Fe 25%, Ba 21%"}, {"frequency_cm-1": 149, "symmetry": "B3u (∥ a)", "relative_intensity": 47, "raman_active": false, "kinetic_energy": "O 36%, Fe 23%, Ba 23%"}, {"frequency_cm-1": 153, "symmetry": "B3g", "relative_intensity": null, "raman_active": true, "kinetic_energy": "Fe 73%, O 27%"}, {"frequency_cm-1": 171, "symmetry": "B2u (∥ b)", "relative_intensity": 0, "raman_active": false, "kinetic_energy": "O 74%"}, {"frequency_cm-1": 176, "symmetry": "B1u (∥ c)", "relative_intensity": 0, "raman_active": false, "kinetic_energy": "Fe 68%, O 30%"}, {"frequency_cm-1": 183, "symmetry": "B1g", "relative_intensity": null, "raman_active": true, "kinetic_energy": "Fe 60%, O 37%"}, {"frequency_cm-1": 184, "symmetry": "B3u (∥ a)", "relative_intensity": 5, "raman_active": false, "kinetic_energy": "O 96%"}, {"frequency_cm-1": 189, "symmetry": "B2u (∥ b)", "relative_intensity": 15, "raman_active": false, "kinetic_energy": "Nd 62%, O 18%"}, {"frequency_cm-1": 193, "symmetry": "B3g", "relative_intensity": null, "raman_active": true, "kinetic_energy": "Fe 79%, O 21%"}, {"frequency_cm-1": 203, "symmetry": "Ag", "relative_intensity": null, "raman_active": true, "kinetic_energy": "Fe 58%, O 36%"}, {"frequency_cm-1": 218, "symmetry": "B3u (∥ a)", "relative_intensity": 73, "raman_active": false, "kinetic_energy": "Fe 64%, O 31%", "motion": "stretches Fe–O"}, {"frequency_cm-1": 219, "symmetry": "B1g", "relative_intensity": null, "raman_active": true, "kinetic_energy": "O 52%, Fe 42%"}, {"frequency_cm-1": 236, "symmetry": "B1u (∥ c)", "relative_intensity": 15, "raman_active": false, "kinetic_energy": "O 76%, Fe 22%"}, {"frequency_cm-1": 242, "symmetry": "B2u (∥ b)", "relative_intensity": 1, "raman_active": false, "kinetic_energy": "O 68%, Fe 28%"}, {"frequency_cm-1": 271, "symmetry": "B3u (∥ a)", "relative_intensity": 15, "raman_active": false, "kinetic_energy": "O 84%, Fe 15%"}, {"frequency_cm-1": 277, "symmetry": "B1u (∥ c)", "relative_intensity": 85, "raman_active": false, "kinetic_energy": "O 58%, Fe 41%"}, {"frequency_cm-1": 277, "symmetry": "Ag", "relative_intensity": null, "raman_active": true, "kinetic_energy": "Fe 59%, O 39%"}, {"frequency_cm-1": 281, "symmetry": "B1g", "relative_intensity": null, "raman_active": true, "kinetic_energy": "O 84%, Fe 15%"}, {"frequency_cm-1": 288, "symmetry": "B3g", "relative_intensity": null, "raman_active": true, "kinetic_energy": "O 71%, Fe 29%"}, {"frequency_cm-1": 289, "symmetry": "B1u (∥ c)", "relative_intensity": 46, "raman_active": false, "kinetic_energy": "O 88%"}, {"frequency_cm-1": 295, "symmetry": "B3u (∥ a)", "relative_intensity": 44, "raman_active": false, "kinetic_energy": "O 75%, Fe 25%"}, {"frequency_cm-1": 302, "symmetry": "Ag", "relative_intensity": null, "raman_active": true, "kinetic_energy": "O 94%"}, {"frequency_cm-1": 305, "symmetry": "B2u (∥ b)", "relative_intensity": 100, "raman_active": false, "kinetic_energy": "O 60%, Fe 39%"}, {"frequency_cm-1": 310, "symmetry": "B3g", "relative_intensity": null, "raman_active": true, "kinetic_energy": "O 91%"}, {"frequency_cm-1": 310, "symmetry": "B2g", "relative_intensity": null, "raman_active": true, "kinetic_energy": "O 100%"}, {"frequency_cm-1": 328, "symmetry": "B2u (∥ b)", "relative_intensity": 0, "raman_active": false, "kinetic_energy": "Fe 51%, O 45%"}, {"frequency_cm-1": 337, "symmetry": "Au", "relative_intensity": null, "raman_active": false, "kinetic_energy": "O 100%"}, {"frequency_cm-1": 347, "symmetry": "B1g", "relative_intensity": null, "raman_active": true, "kinetic_energy": "O 81%, Fe 17%"}, {"frequency_cm-1": 350, "symmetry": "Ag", "relative_intensity": null, "raman_active": true, "kinetic_energy": "O 64%, Fe 32%"}, {"frequency_cm-1": 363, "symmetry": "B3u (∥ a)", "relative_intensity": 16, "raman_active": false, "kinetic_energy": "O 75%, Fe 24%"}, {"frequency_cm-1": 439, "symmetry": "B3u (∥ a)", "relative_intensity": 4, "raman_active": false, "kinetic_energy": "O 92%"}, {"frequency_cm-1": 439, "symmetry": "B1g", "relative_intensity": null, "raman_active": true, "kinetic_energy": "O 81%, Fe 17%"}, {"frequency_cm-1": 443, "symmetry": "Ag", "relative_intensity": null, "raman_active": true, "kinetic_energy": "O 80%, Fe 20%", "motion": "stretches Fe–O"}, {"frequency_cm-1": 471, "symmetry": "B3g", "relative_intensity": null, "raman_active": true, "kinetic_energy": "O 97%", "motion": "stretches Fe–O"}, {"frequency_cm-1": 480, "symmetry": "B1u (∥ c)", "relative_intensity": 16, "raman_active": false, "kinetic_energy": "O 97%", "motion": "stretches Fe–O"}, {"frequency_cm-1": 530, "symmetry": "B2u (∥ b)", "relative_intensity": 34, "raman_active": false, "kinetic_energy": "O 96%", "motion": "stretches Fe–O"}, {"frequency_cm-1": 536, "symmetry": "Ag", "relative_intensity": null, "raman_active": true, "kinetic_energy": "O 89%", "motion": "stretches Fe–O"}, {"frequency_cm-1": 544, "symmetry": "B1g", "relative_intensity": null, "raman_active": true, "kinetic_energy": "O 90%", "motion": "stretches Fe–O"}, {"frequency_cm-1": 578, "symmetry": "B3u (∥ a)", "relative_intensity": 42, "raman_active": false, "kinetic_energy": "O 90%", "motion": "stretches Fe–O"}, {"frequency_cm-1": 598, "symmetry": "B3g", "relative_intensity": null, "raman_active": true, "kinetic_energy": "O 93%", "motion": "stretches Fe–O"}, {"frequency_cm-1": 607, "symmetry": "B1u (∥ c)", "relative_intensity": 46, "raman_active": false, "kinetic_energy": "O 94%", "motion": "stretches Fe–O"}, {"frequency_cm-1": 628, "symmetry": "B2u (∥ b)", "relative_intensity": 20, "raman_active": false, "kinetic_energy": "O 95%", "motion": "stretches Fe–O"}, {"frequency_cm-1": 655, "symmetry": "Ag", "relative_intensity": null, "raman_active": true, "kinetic_energy": "O 96%", "motion": "stretches Fe–O"}, {"frequency_cm-1": 716, "symmetry": "B2u (∥ b)", "relative_intensity": 10, "raman_active": false, "kinetic_energy": "O 96%", "motion": "stretches Fe–O"}]}, "structure": {"cell": {"a": 7.988, "b": 15.589, "c": 3.906}, "sites": [["Ba", "4e", 0.25, 0.25, 0], ["Nd", "4g", 0.27, 0, 0], ["Fe", "4j", 0, 0.125, 0.5], ["Fe", "4j", 0, 0.3761, 0.5], ["O", "2c", 0.5, 0, 0.5], ["O", "4i", 0, 0.0922, 0], ["O", "4i", 0, 0.3817, 0], ["O", "4j", 0, 0.2473, 0.5], ["O", "8q", 0.2411, 0.1055, 0.5]], "relaxed_in": "r²SCAN+U (U = 2.5 eV on Fe)", "starting_structure": "a calculated one from the Materials Project"}, "ground_state": {"method": "r²SCAN+U", "program": "our DFT code", "energy_above_hull_meV_per_atom": 2, "magnetic_order_without_4f_moments": "antiferromagnetic"}, "notes_on_the_results": {"notes": ["The second strongest line, at 277 cm⁻¹, is 85% as strong as the strongest, so a small error could make them change places.", "The Born charges, as means over directions and each element's atoms, are 2.79 for Ba, 4.14 for Nd, 3.75 for Fe and −2.62 for O. A line's dipole needn't follow from the mean Born charges, since their principal values run from 2.33 to 4.24 for Fe and from −3.74 to −1.89 for O."]}, "run_times": {"this_property": ["Our DFT code, r²SCAN+U finite-difference Γ-point phonons with their ground state (38 atoms, 32 k-points, spin-polarised): 56 min on 16 vCPUs (Intel Xeon).", "Our DFT code, r²SCAN+U single point with Berry-phase polarisation, 27 runs (38 atoms, 4×4×4 k-mesh, spin-polarised): 24 s to 3.2 min each on 16 vCPUs, summing to 47 min.", "Our DFT code, HSE06 single point (38 atoms, 16 k-points, spin-polarised): 9.1 min on 16 vCPUs (Intel Xeon).", "Our DFT code, HSE06 DFPT permittivity and Born charges with their ground state (38 atoms, 16 k-points, spin-polarised): 82 min on 32 vCPUs (Intel Xeon).", "Together these used 73 vCPU-hours."]}}